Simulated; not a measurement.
{"material": "amorphous SiO₂/largely crystalline HfO₂ with an oxide layer of 50% Po and 50% Ti", "family": "dipole layers between amorphous silica and largely crystalline hafnia", "design": {"dopant": "Po", "codopant": "Ti", "share": 50}, "added_cations_1e14_per_cm2": {"Po": 3.63, "Ti": 3.63}, "method": "Learned potentials made this structure. NEP89 quenched the two films, and PET-MAD relaxed them, and then, with every mass set to 25 u, melted the middle of the stack at 5000 K, held it at 3200 K for 4.5 ps, cooled it to 1400 K in 9 ps and then to 100 K, and relaxed it. r²SCAN at 500 eV (PAW, Γ point, dipole correction) then relaxed it for up to 12 steps, towards 0.12 eV/Å. Atoms tagged 0 stayed where the potentials put them, and those tagged 2 moved as one body. The undoped stacks' and crystalline oxides' values were calculated beforehand in the DFT code, with the same PAW files. A threshold shift is the vacuum step of a blank, which is the same stack with a layer of HfO₂, less this stack's.", "check_against_measurements": "This method missed its check: for six elements, differences between mean shifts were 0.32 V off, where 0.25 was allowed and predicting no change gives 0.44. That supports a large change's direction, and not its size. The other quantities are unchecked. No measured shift was compared for Po. Measured with Ti alone, in other stacks: about +0.25 V for 1 nm of its oxide (Maeng et al., Applied Physics Letters 96, 082905, 2010).", "limits": "There is no silicon channel, gate metal or fixed charge, and the layer was put at the interface by hand. The potentials have no explicit long-range electrostatics. PET-MAD's energies favour large dipoles more than r²SCAN's do, so it probably exaggerates differences between layers. The slab's free faces can set its gap. The melt's height is fixed by an assumed volume for each oxide, which the added thickness mostly repeats.", "note": "This is one small glass. Its step scatters from glass to glass by 0.6 to 1.2 V, depending on the layer, so only the mean of many is a prediction. A state's shares are as the DFT code divides it among the atoms, and another division would give other shares.", "zero_of_the_shifts": "The blank only adds HfO₂ to HfO₂, which should shift nothing, yet its vacuum step lies 0.26 ± 0.05 V from that of the stack with no layer, for an unknown cause. So the zero of these shifts is unsure by about that much, and those from the blank were mostly more negative than the measured ones.", "threshold_shift_of_all_cells_V": {"mean": -0.823, "standard_error": 0.069, "cells": 125, "mean_from_the_stack_with_no_layer": -0.55}, "r2SCAN": {"vacuum_step_hafnia_less_silica_eV": -1.518, "slab_gap_eV": 2.826, "highest_filled_state_shares": {"Si": 0.03, "O": 0.97, "Hf": 0.0, "Po": 0.01, "Ti": 0.0}, "lowest_empty_state_shares": {"Si": 0.0, "O": 0.34, "Hf": 0.03, "Po": 0.27, "Ti": 0.36}, "threshold_shift_V": -0.022, "largest_force_left_eV_per_angstrom": 0.119, "dopants": {"Po": {"effective_coordination_number": 4.14, "oxygen_bond_angstrom": 2.127, "share_of_its_oxygens_on_Si": 0.4, "share_of_its_oxygens_on_Hf": 0.4}, "Ti": {"effective_coordination_number": 4.03, "oxygen_bond_angstrom": 1.854, "share_of_its_oxygens_on_Si": 0.25, "share_of_its_oxygens_on_Hf": 0.56}}, "Si_O_Si_bridges": 42, "oxygens_on_one_Si": 12, "O_O_bonds": 0}, "structure_from_the_learned_potentials": {"cell_angstrom": [10.5, 10.5, 30.0], "elements": "Si O Si O O O O Si Si Si O Si Si O O O O O Si O O O Si Si O O Si O O Si Si O Si O O O O O Si O O Si O O O O O Si Si O O O O Si Si O O O O O O Si Si O O O O Si O Si O O O Hf Hf O Hf Hf O Hf Hf O O O O O O O O O Hf Hf Hf O O O O O O O Hf Hf Hf Hf O O O O Hf O O O Hf O O Hf O O O O O Hf O O O O O Hf O O O O Hf O Hf Hf Hf Hf O O O O O Hf O Po Ti O O O O O Po O Po Ti O O Ti O O Po O O Ti O O O", "tags": "111110010000110110011101010101100001001110000101001011000001110010111011222111211211211111222111121211121212111112122212112122121112111112111221111111111111111111111111", "positions_angstrom": [[6.219, 6.875, 9.766], [9.63, 9.339, 12.839], [0.891, 3.766, 10.793], [3.443, 0.787, 12.347], [7.572, 7.923, 12.72], [4.228, 0.771, 6.246], [3.615, 0.023, 8.6], [0.561, 6.666, 10.293], [8.544, 1.323, 6.362], [1.654, 8.799, 6.866], [7.317, 7.693, 6.343], [6.32, 3.353, 6.398], [4.47, 6.778, 14.022], [7.058, 0.725, 9.662], [10.498, 6.438, 8.787], [2.866, 7.026, 14.485], [4.4, 5.138, 13.831], [3.289, 8.769, 6.697], [4.272, 9.977, 7.215], [6.458, 8.333, 10.49], [0.781, 0.722, 12.482], [6.383, 5.821, 10.965], [1.027, 1.058, 6.077], [6.326, 2.18, 9.428], [3.034, 5.487, 8.263], [4.856, 2.355, 10.16], [7.544, 6.204, 6.985], [2.124, 7.15, 10.161], [8.376, 9.32, 8.226], [4.849, 0.646, 13.129], [9.17, 2.964, 12.576], [3.107, 3.1, 7.372], [0.102, 6.146, 7.207], [7.594, 2.522, 5.813], [7.888, 10.376, 5.946], [8.814, 1.365, 12.64], [9.104, 5.886, 6.678], [1.35, 9.315, 8.408], [2.077, 1.334, 11.731], [9.534, 0.036, 10.408], [9.93, 3.121, 11.142], [2.081, 4.222, 7.907], [1.308, 1.248, 7.683], [0.946, 4.78, 6.9], [2.177, 1.953, 5.299], [1.981, 2.961, 11.735], [8.712, 1.345, 8.006], [6.179, 8.464, 12.092], [7.343, 9.203, 6.946], [6.665, 4.953, 6.405], [5.643, 2.055, 13.206], [1.139, 9.95, 5.819], [5.834, 10.004, 12.51], [3.386, 6.215, 9.661], [8.544, 0.18, 9.13], [5.803, 9.532, 7.338], [6.145, 2.661, 7.876], [0.892, 7.412, 6.558], [7.179, 6.339, 8.564], [7.891, 3.887, 13.042], [1.306, 3.664, 9.242], [9.802, 0.218, 12.027], [2.012, 0.276, 8.794], [4.918, 3.121, 5.561], [3.707, 5.062, 10.745], [10.025, 1.533, 5.717], [1.8, 0.834, 10.239], [9.194, 7.799, 12.517], [7.106, 3.342, 10.28], [3.613, 2.255, 6.072], [4.688, 7.074, 9.266], [9.942, 7.553, 11.07], [2.049, 9.604, 22.852], [9.055, 7.932, 23.983], [0.316, 5.496, 22.374], [0.349, 6.341, 20.522], [9.058, 2.578, 21.746], [8.921, 5.061, 14.571], [9.065, 4.506, 22.88], [4.032, 5.677, 18.421], [5.687, 7.901, 20.23], [7.306, 6.688, 24.11], [8.653, 6.548, 16.125], [7.191, 0.994, 21.558], [5.554, 1.54, 23.557], [2.374, 7.041, 18.314], [5.512, 9.819, 19.252], [7.327, 3.571, 21.345], [5.212, 2.73, 15.829], [6.866, 1.088, 17.587], [3.796, 0.205, 23.389], [7.298, 0.204, 23.401], [5.553, 7.941, 23.976], [0.163, 8.915, 20.568], [3.803, 3.525, 21.401], [0.841, 5.894, 15.897], [1.968, 9.745, 19.128], [3.808, 9.127, 24.692], [0.688, 8.416, 16.459], [9.056, 1.536, 23.573], [9.267, 8.481, 17.004], [3.715, 0.118, 19.649], [0.209, 0.288, 19.612], [3.816, 5.499, 22.373], [1.967, 1.77, 19.81], [2.055, 1.54, 23.555], [9.012, 1.542, 19.876], [2.044, 7.034, 22.176], [7.316, 0.33, 19.587], [3.82, 0.961, 21.506], [5.437, 7.176, 15.243], [3.856, 6.082, 20.372], [2.039, 2.61, 21.803], [5.566, 4.513, 22.87], [9.472, 4.059, 16.372], [0.295, 0.202, 23.4], [5.546, 7.033, 22.17], [3.806, 6.686, 24.113], [10.18, 3.505, 13.788], [0.301, 9.122, 24.701], [6.967, 4.902, 15.173], [6.622, 6.478, 16.606], [7.295, 9.125, 24.701], [3.698, 3.666, 18.547], [2.065, 4.51, 22.871], [0.306, 6.682, 24.119], [5.676, 1.931, 19.694], [7.321, 5.497, 22.372], [0.299, 3.553, 21.348], [0.433, 1.402, 17.691], [1.793, 3.005, 16.02], [5.555, 9.605, 22.841], [5.384, 2.76, 17.831], [7.246, 8.595, 16.769], [1.911, 2.848, 18.112], [9.072, 7.601, 20.241], [5.582, 2.605, 21.754], [2.052, 7.936, 23.981], [1.607, 0.429, 15.319], [0.801, 4.43, 18.398], [0.333, 0.992, 21.569], [9.059, 7.029, 22.175], [9.049, 9.6, 22.855], [1.9, 7.829, 20.21], [7.318, 6.371, 20.461], [0.033, 1.731, 15.676], [2.199, 7.525, 16.467], [9.602, 6.598, 13.5], [5.885, 4.728, 17.703], [9.112, 10.302, 15.879], [7.466, 8.94, 20.463], [3.281, 5.491, 16.486], [2.397, 4.839, 14.776], [5.479, 7.114, 18.335], [7.09, 0.118, 15.8], [6.416, 3.152, 14.575], [4.478, 0.22, 14.675], [7.734, 2.075, 15.17], [10.234, 5.391, 17.309], [3.67, 1.16, 17.635], [3.339, 8.96, 16.492], [5.441, 4.017, 11.396], [4.924, 7.589, 12.697], [9.494, 6.905, 18.37], [3.237, 0.175, 16.031], [3.75, 8.715, 20.57], [0.718, 5.314, 11.192], [9.126, 9.684, 18.651]]}, "structure_after_r2SCAN": {"cell_angstrom": [10.5, 10.5, 30.0], "elements": "Si O Si O O O O Si Si Si O Si Si O O O O O Si O O O Si Si O O Si O O Si Si O Si O O O O O Si O O Si O O O O O Si Si O O O O Si Si O O O O O O Si Si O O O O Si O Si O O O Hf Hf O Hf Hf O Hf Hf O O O O O O O O O Hf Hf Hf O O O O O O O Hf Hf Hf Hf O O O O Hf O O O Hf O O Hf O O O O O Hf O O O O O Hf O O O O Hf O Hf Hf Hf Hf O O O O O Hf O Po Ti O O O O O Po O Po Ti O O Ti O O Po O O Ti O O O", "tags": "111110010000110110011101010101100001001110000101001011000001110010111011222111211211211111222111121211121212111112122212112122121112111112111221111111111111111111111111", "positions_angstrom": [[6.247, 6.892, 9.766], [9.747, 9.336, 12.838], [0.95, 3.76, 10.788], [3.515, 0.821, 12.405], [7.662, 7.977, 12.699], [4.228, 0.771, 6.246], [3.615, 0.023, 8.6], [0.594, 6.658, 10.276], [8.544, 1.323, 6.362], [1.654, 8.799, 6.866], [7.317, 7.693, 6.343], [6.32, 3.353, 6.398], [4.683, 6.777, 14.002], [7.073, 0.734, 9.678], [10.498, 6.438, 8.787], [3.094, 7.009, 14.488], [4.654, 5.142, 13.784], [3.289, 8.769, 6.697], [4.272, 9.977, 7.215], [6.528, 8.357, 10.455], [0.855, 0.738, 12.497], [6.421, 5.862, 10.982], [1.027, 1.058, 6.077], [6.348, 2.192, 9.426], [3.034, 5.487, 8.263], [4.896, 2.354, 10.185], [7.544, 6.204, 6.985], [2.153, 7.148, 10.153], [8.376, 9.32, 8.226], [4.974, 0.685, 13.092], [9.275, 2.94, 12.566], [3.107, 3.1, 7.372], [0.102, 6.146, 7.207], [7.594, 2.522, 5.813], [7.888, 10.376, 5.946], [8.895, 1.347, 12.649], [9.104, 5.886, 6.678], [1.35, 9.315, 8.408], [2.154, 1.34, 11.733], [9.561, 0.038, 10.402], [10.005, 3.078, 11.121], [2.081, 4.222, 7.907], [1.308, 1.248, 7.683], [0.946, 4.78, 6.9], [2.177, 1.953, 5.299], [2.054, 2.967, 11.731], [8.712, 1.345, 8.006], [6.278, 8.512, 12.05], [7.343, 9.203, 6.946], [6.665, 4.953, 6.405], [5.728, 2.117, 13.162], [1.139, 9.95, 5.819], [5.948, 10.068, 12.431], [3.415, 6.212, 9.654], [8.544, 0.18, 9.13], [5.803, 9.532, 7.338], [6.145, 2.661, 7.876], [0.892, 7.412, 6.558], [7.179, 6.339, 8.564], [8.019, 3.89, 13.017], [1.339, 3.645, 9.24], [9.882, 0.211, 12.009], [2.012, 0.276, 8.794], [4.918, 3.121, 5.561], [3.761, 5.07, 10.743], [10.025, 1.533, 5.717], [1.848, 0.818, 10.258], [9.279, 7.808, 12.505], [7.154, 3.367, 10.238], [3.613, 2.255, 6.072], [4.712, 7.086, 9.278], [9.988, 7.551, 11.056], [2.377, 9.518, 22.799], [9.383, 7.847, 23.929], [0.644, 5.41, 22.321], [0.671, 6.281, 20.464], [9.386, 2.5, 21.704], [9.118, 5.027, 14.563], [9.392, 4.421, 22.826], [4.33, 5.638, 18.39], [6.003, 7.847, 20.19], [7.633, 6.602, 24.057], [8.912, 6.491, 16.121], [7.512, 0.917, 21.501], [5.881, 1.455, 23.504], [2.675, 7.003, 18.27], [5.828, 9.759, 19.205], [7.656, 3.498, 21.292], [5.379, 2.767, 15.808], [7.136, 1.024, 17.495], [4.124, 0.119, 23.336], [7.625, 0.119, 23.348], [5.88, 7.855, 23.923], [0.446, 8.865, 20.506], [4.13, 3.451, 21.349], [1.106, 5.837, 15.858], [2.272, 9.688, 19.081], [4.135, 9.041, 24.639], [0.971, 8.382, 16.38], [9.383, 1.451, 23.519], [9.554, 8.452, 16.945], [4.027, 0.046, 19.605], [0.516, 0.236, 19.561], [4.144, 5.414, 22.319], [2.278, 1.714, 19.753], [2.382, 1.455, 23.501], [9.326, 1.49, 19.819], [2.372, 6.948, 22.122], [7.63, 0.272, 19.523], [4.139, 0.888, 21.454], [5.683, 7.178, 15.199], [4.195, 6.012, 20.321], [2.366, 2.536, 21.762], [5.894, 4.428, 22.816], [9.732, 4.002, 16.344], [0.622, 0.117, 23.346], [5.874, 6.947, 22.117], [4.133, 6.6, 24.06], [10.323, 3.469, 13.748], [0.629, 9.037, 24.648], [7.186, 4.887, 15.176], [6.874, 6.476, 16.564], [7.623, 9.04, 24.648], [4.0, 3.625, 18.485], [2.392, 4.425, 22.818], [0.634, 6.596, 24.066], [5.995, 1.878, 19.641], [7.648, 5.411, 22.319], [0.625, 3.483, 21.297], [0.725, 1.368, 17.624], [2.093, 2.982, 15.955], [5.882, 9.52, 22.787], [5.692, 2.734, 17.797], [7.541, 8.58, 16.677], [2.234, 2.778, 18.052], [9.38, 7.514, 20.198], [5.91, 2.529, 21.713], [2.379, 7.85, 23.928], [1.895, 0.396, 15.279], [1.131, 4.374, 18.32], [0.653, 0.926, 21.518], [9.386, 6.944, 22.121], [9.377, 9.514, 22.802], [2.191, 7.784, 20.173], [7.638, 6.305, 20.396], [0.331, 1.664, 15.624], [2.479, 7.488, 16.422], [9.689, 6.616, 13.499], [6.192, 4.693, 17.691], [9.398, 10.323, 15.816], [7.794, 8.881, 20.39], [3.584, 5.465, 16.444], [2.66, 4.797, 14.789], [5.77, 7.089, 18.282], [7.38, 0.089, 15.713], [6.567, 3.176, 14.539], [4.743, 0.221, 14.658], [7.876, 2.078, 15.114], [10.512, 5.324, 17.283], [3.949, 1.114, 17.594], [3.638, 8.918, 16.482], [5.508, 4.043, 11.358], [5.034, 7.66, 12.691], [9.836, 6.894, 18.307], [3.512, 0.125, 16.021], [4.06, 8.654, 20.522], [0.757, 5.306, 11.181], [9.428, 9.665, 18.559]]}, "run_times": ["melt and quench of 2 cells with the learned potential PET-MAD, 64 runs (168 atoms): 2,137 to 4,847 s each on 4 vCPUs (AMD EPYC, Intel Xeon).", "r²SCAN relaxation, 127 runs (168 atoms): 443 to 2,405 s each on 16 vCPUs (AMD EPYC, Intel Xeon).", "HSE06 single point, 4 runs (168 atoms): 873 to 1,854 s each on 16 vCPUs (AMD EPYC, Intel Xeon)."]}